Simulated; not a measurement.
{"formula": "Ga3HfBr7", "space_group": "Cm", "property": "relaxed structure and formation energy", "method": {"name": "r²SCAN+rVV10", "program": "dft"}, "notes": ["DFT took every step of the relaxation. No distortion of lower symmetry was looked for, except any that an order of spins or orbitals brings, so the crystal may be unstable against one.", "The values with spin–orbit coupling rest on a further run, with no atom moved. All the others leave it out.", "The hull is built from a list of measured and predicted phases of these elements, in the same method. Most of those were relaxed by a learned potential and then loosely by DFT, which in a few left the potential's cell as it was.", "In our tests the cohesive energies of 22 transition metals missed by 0.4 eV per atom on average, and a compound carries its elements' errors in proportion.", "A label such as Ga1 counts that element's sites, in the structure's order.", "Our list of phases has no other structure of this formula, so none was compared.", "The gap of a halide in r²SCAN+rVV10 is typically 25 to 35% too narrow, by our tests."], "caution": "Some of these results are doubtful; see the notes after them.", "values": {"formation_energy_eV_per_atom": -0.977, "energy_above_hull_meV_per_atom": 80, "cohesive_energy_eV_per_atom": 3.35, "band_gap_eV": 2.53, "gap_is_direct": false, "least_direct_gap_eV": 2.65, "density_g_per_cm3": 4.63, "volume_Å3_per_atom": 30.89, "magnetic_order": "none", "formation_energy_with_spin_orbit_eV_per_atom": -0.973, "band_gap_with_spin_orbit_eV": 2.46, "least_direct_gap_with_spin_orbit_eV": 2.6, "dimensions_of_bonding": 3, "is_polar": true, "nearest_neighbours_Å": {"Hf–Br": 2.57, "Ga–Br": 2.59}, "neighbours": {"Ga1": "2 Br at 2.59 and 2.91 Å (86° apart) [4 more Br at 3.73 to 3.82 Å]", "Ga2": "7 Br at 2.90 to 3.40 Å", "Hf": "6 Br at 2.57 to 2.68 Å [HfBr₆ octahedron, angles 88 to 94°]", "Br1": "3 Ga (1 at 2.59 and 2 at 2.90 Å)", "Br2 and Br4": "1 Hf at 2.57 to 2.59 Å and 2 Ga at 3.21 to 3.30 Å", "Br3": "1 Hf at 2.68 Å and 3 Ga (1 at 2.91 and 2 at 3.20 Å)", "Br5": "1 Hf at 2.62 Å and 2 Ga at 2.91 and 3.40 Å"}, "shortest_distances_of_other_pairs_Å": {"Ga–Ga": 3.98}, "lowest_mixture_of_other_formulas": [{"formula": "HfBr4", "space_group": "P2/c", "share_of_atoms": 0.455, "formation_energy_eV_per_atom": -1.57, "structure_is_by_analogy": true}, {"formula": "GaBr2", "space_group": "C2/m", "share_of_atoms": 0.409, "formation_energy_eV_per_atom": -0.838, "structure_is_from": "Alexandria"}, {"formula": "Ga", "share_of_atoms": 0.136}], "energy_above_that_mixture_meV_per_atom": 80}, "structure": {"cell": {"a": 10.205, "b": 10.286, "c": 6.972, "beta": 111.79}, "sites": [["Ga", "2a", 0, 0, 0], ["Ga", "4b", 0.0554, 0.2447, 0.4654], ["Hf", "2a", 0.5667, 0, -0.0362], ["Br", "2a", 0.0675, 0, 0.677], ["Br", "2a", 0.4194, 0, 0.1925], ["Br", "2a", 0.7089, 0, 0.7093], ["Br", "4b", 0.2357, 0.3192, 0.1737], ["Br", "4b", 0.4036, 0.1809, 0.7294]], "relaxed_in": "r²SCAN+rVV10", "before_relaxation": {"source": "a calculated one from the Alexandria database", "space_group": "Cm", "cell": {"a": 11.517, "b": 9.754, "c": 7.803, "beta": 115.08}, "sites": [["Ga", "2a", 0, 0, 0], ["Ga", "4b", 0.0063, 0.2871, 0.5701], ["Hf", "2a", 0.5182, 0, 0.0736], ["Br", "2a", 0.031, 0, 0.6746], ["Br", "2a", 0.3578, 0, 0.2307], ["Br", "2a", 0.6654, 0, 0.8865], ["Br", "4b", 0.1551, 0.3084, 0.3003], ["Br", "4b", 0.3773, 0.1922, 0.8351]]}}, "notes_on_the_results": {"notes": ["The crystal's relaxation moved far from the starting structure.", "Through its 2 Br, Ga1 shares corners with 4 Ga (Ga–Br–Ga 118 to 123°) and 1 Hf. Through its 7 Br, Ga2 shares edges with 3 Ga and 2 Hf, and corners with 3 Ga and 2 Hf. Through its 6 Br, Hf shares edges with 4 Ga, and corners with 5 Ga.", "The crystal's strongest bonds, judged by their lengths, formed layers before its relaxation, and now form a three-dimensional network. A bond that joins them, Ga–Br, has shortened from 3.57 to 2.91 Å.", "Started from a learned potential's guess instead, DFT relaxes the crystal into another form, which isn't clearly lower.", "The formation energy is relative to α-Ga, hcp Hf and solid Br₂.", "No moments survive from a start with parallel spins.", "The band gap is indirect, from Γ to a point near k = (0.44, 0.54, −0.33). The least direct gap lies at the zone-boundary point k = (0.5, 0.5, 0). Here k is in the reciprocal axes of the conventional cell."], "on_the_method": {"known_error": "On compounds with a large volume per atom in our tests, it missed measured formation enthalpies by 0.06 eV per atom and volumes by 1.7% on average. Its competing phases and elements may have used any of our builds. Put on one zero, their energies agreed within 0.13 meV per atom in nine of ten, but about one magnetic run in fifty ended in another state."}}, "run_times": {"relaxation_and_ground_state": ["The learned potential PET-MAD, first guess at the structure, which DFT may not use (11 atoms): 15 s on 4 vCPUs (AMD EPYC).", "r²SCAN+rVV10 single point, 3 runs (11 atoms): from 18 s (18 k-points) to 46 s (36 k-points, spin-polarised) on 4 vCPUs (Intel Xeon), summing to 1.7 min.", "r²SCAN+rVV10 relaxation, 4 runs (11 atoms): from 9 s (36 k-points, 7 steps) to 41 s (36 k-points, 11 steps) on 16 vCPUs, summing to 73 s.", "r²SCAN+rVV10 relaxation, 2 runs (11 atoms, 18 k-points): 24 s (5 steps) and 50 s (10 steps) on 4 vCPUs (Intel Xeon).", "r²SCAN+rVV10 single point with band energies, 2 runs (11 atoms, 36 k-points): 10 s (bands at 45 k-points) and 15 s (bands at 73 k-points) on 16 vCPUs (Intel Xeon).", "r²SCAN+rVV10 single point with band energies (11 atoms, 36 k-points, bands at 15 k-points): 29 s on 4 vCPUs (Intel Xeon).", "r²SCAN+rVV10+SOC single point with band energies (11 atoms, 18 k-points, bands at 12 k-points): 8 s on 16 vCPUs (AMD EPYC).", "Together these used 43 vCPU-minutes."]}}